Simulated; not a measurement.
{"formula": "MgIrCuIn", "space_group": "F-43m", "property": "Mössbauer parameters", "of": {"nucleus": "193Ir"}, "method": {"name": "r²SCAN", "program": "dft", "known_error": "In our tests its isomer shifts missed 7 measured ones by 0.12 mm/s on average, of a range of 2.5, but none was in an alloy."}, "notes": ["The parameters are for atoms at rest. They are calculated with harder PAW data than usual. Velocities are for the γ ray of 73 keV.", "The isomer shift is against Ir metal, from the density at the nucleus by a straight line that is fitted to the measured shifts of 7 sites. So few sites make the known error itself unsure, and five of them are complex ions, which we calculated in salts of our own choice.", "The values leave out spin–orbit coupling."], "values": {"sites": {"Ir": {"isomer_shift_mm_per_s": 0.1, "quadrupole_splitting_mm_per_s": 0}}}, "structure": {"cell": {"a": 6.323}, "sites": [["Mg", "4a", 0, 0, 0], ["Ir", "4c", 0.25, 0.25, 0.25], ["Cu", "4d", 0.75, 0.75, 0.75], ["In", "4b", 0.5, 0.5, 0.5]], "relaxed_in": "r²SCAN", "starting_structure": "a calculated one from the Open Quantum Materials Database"}, "ground_state": {"method": "r²SCAN", "program": "dft", "energy_above_hull_meV_per_atom": 90, "magnetic_order": "none"}, "notes_on_the_results": {"notes": ["By Löwdin's projections, Ir's d orbitals hold 8.51 electrons. These counts move charge from anions to cations, so they compare only between sites with like neighbours, and to about 0.03 electron."]}, "run_times": {"this_property": ["r²SCAN single point with electric field gradients, 2 runs (4 atoms, 800 eV cutoff): 46 s (18×18×18 k-mesh) and 1.7 min (25×25×25 k-mesh) on 4 vCPUs (AMD EPYC).", "r²SCAN single point (4 atoms, 15×15×15 k-mesh): 14 s on 4 vCPUs (AMD EPYC).", "Together these used 11 vCPU-minutes."]}}